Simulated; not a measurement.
{"formula": "Na3Tb2ScTe6", "space_group": "C2/m", "property": "Bader charges", "method": {"name": "r²SCAN+rVV10, with Bader's analysis of the density", "program": "our DFT code", "known_error": "In our tests on ten compounds of lanthanides with 4f in the core, our DFT code's charge on the lanthanide was 0.03 to 0.08 e higher than VASP's, and no other element's differed by more."}, "notes": ["A Bader charge is not an oxidation state: in a salt it's usually smaller, and in an alloy it also counts how the atoms share the space.", "Our own script averages the atoms' charges, and gives any maximum of the density on a bond between two like atoms of a non-metal or metalloid to those atoms.", "The values leave out spin–orbit coupling.", "The remaining notes are on the crystal's structure and ground state.", "Tb is calculated as trivalent, with its 4f electrons held in the core, so their moment and levels are left out. Its PAW file is pslibrary's, regenerated with an added f projector that was set by agreement with VASP.", "The gap in r²SCAN+rVV10 is typically 20 to 30% too narrow, by our tests.", "With spin–orbit coupling a gap in r²SCAN+rVV10 is usually too narrow, so it needn't be nearer the real one than the gap without.", "The ground state's values with spin–orbit coupling are our DFT code's without it, plus the changes that VASP finds in r²SCAN, since our DFT code can't add it with our PAW files that hold 4f electrons in the core."], "caution": "The crystal's structure or ground state is in some doubt; see the notes after the results.", "values": {"mean_charges_e": {"Na": 0.85, "Tb": 1.78, "Sc": 1.73, "Te": -1.31}, "mean_basin_volumes_Å3": {"Na": 10.0, "Tb": 18.1, "Sc": 12.1, "Te": 47.5}}, "structure": {"cell": {"a": 7.521, "b": 13.028, "c": 7.829, "beta": 108.71}, "sites": [["Na", "2a", 0, 0, 0], ["Na", "4g", 0, 0.3292, 0], ["Tb", "4h", 0, 0.1661, 0.5], ["Sc", "2d", 0, 0.5, 0.5], ["Te", "4i", 0.2563, 0, 0.732], ["Te", "8j", 0.238, 0.3391, 0.7318]], "relaxed_in": "r²SCAN+rVV10", "starting_structure": "a calculated one from the Alexandria database"}, "ground_state": {"method": "r²SCAN+rVV10", "program": "our DFT code", "energy_above_hull_meV_per_atom": 6, "magnetic_order_without_4f_moments": "none"}, "notes_on_the_results": {"notes": ["The remaining notes are on the crystal's structure and ground state.", "The ground state's band edges weren't searched for again with spin–orbit coupling, so its gap with that may be too wide."]}, "run_times": {"this_property": ["Our DFT code, r²SCAN+rVV10 single point with Bader charges (12 atoms, 108 k-points): 15 s on 16 vCPUs (Intel Xeon)."]}}